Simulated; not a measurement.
{"formula": "AgAu2PS4", "space_group": "I222", "property": "refractive index and optical absorption", "method": {"name": "r²SCAN+rVV10 by independent particles, moved to HSE06's gap, without excitons, local fields, phonons or spin–orbit coupling", "program": "dft", "known_error": "In our tests on 54 crystals with direct gaps over 1.2 eV, it missed the refractive index measured below the gap by 3% on average, while Abbe numbers were about a quarter too high, and absorption near the edge was often only half the measured."}, "notes": ["Local fields would lower the index and the absorption most for light polarised perpendicular to its layers. In our tests on four layered semiconductors, that index less the one within the layers was 0.2 to 0.6 too high, so a large birefringence may be half the real one, and a small one many times too small or of the wrong sign. If p, d or f levels of Au form a band edge, spin–orbit coupling mixes them, which can brighten a weak or forbidden transition, though not one that parity forbids, and can shrink the spread between polarisations.", "The onsets share the error of HSE06's gap. In our tests on 80 compounds of Cu or Ag, HSE06 missed the measured gap by 0.35 eV on average, and was usually too narrow.", "Coordinates of k are in the reciprocal axes of the conventional cell.", "The remaining notes are on the crystal's structure and ground state.", "r²SCAN+rVV10 puts Cu's and Ag's filled d levels too high, so such a compound's gap is typically 0.6 to 1.1 eV too narrow, and can close.", "With spin–orbit coupling a gap in r²SCAN+rVV10 is usually too narrow, so it needn't be nearer the real one than the gap without."], "caution": "Some of these results are doubtful; see the notes after them.", "values": {"refractive_index_at_long_wavelengths": 2.63, "electronic_permittivity": 6.91, "refractive_index_at_589_nm": 2.84, "refractive_index_at_589_nm_by_polarisation": {"along a": 2.88, "along b": 2.97, "along c": 2.67}, "birefringence_at_long_wavelengths": 0.192, "birefringence_at_589_nm": 0.301, "abbe_number": null, "onset_of_direct_absorption_at_1_per_μm_eV": 2.66, "onset_above_band_gap_eV": 0.65, "onset_of_direct_absorption_at_10_per_μm_eV": 3.12, "direct_absorption_at_589_nm_per_μm": 0, "efficiency_of_an_ideal_solar_cell_0.5_μm_thick_by_direct_absorption_percent": 10.3}, "structure": {"cell": {"a": 6.026, "b": 6.352, "c": 8.967}, "sites": [["Ag", "2a", 0, 0, 0], ["Au", "4h", 0.5, 0.2561, 0], ["P", "2d", 0, 0.5, 0], ["S", "8k", 0.1847, 0.3118, 0.8558]], "relaxed_in": "r²SCAN+rVV10", "starting_structure": "a calculated one from the Alexandria database"}, "ground_state": {"method": "r²SCAN+rVV10", "program": "dft", "energy_above_hull_meV_per_atom": 40, "magnetic_order": "none"}, "notes_on_the_results": {"notes": ["Every transition is moved up by 0.64 eV, which makes the least direct gap 2.20 eV, as in HSE06. The band gap in HSE06 is 2.01 eV, and without phonons nothing is absorbed between the two.", "The transition across r²SCAN+rVV10's least direct gap, at a point near k = (0.13, 0, 1), is weak: its Kane energy 2|p|²/m is 0.21 eV, as a mean over polarisations (0.00 along a, 0.15 along b and 0.47 along c). The first transition at that point whose mean Kane energy is 1 eV or more lies 1.20 eV higher.", "Direct absorption that is under 1 per μm, but can still matter in a thick piece, begins at the least direct gap of 2.20 eV.", "Some polarisation reaches 1 per μm at 2.32 eV, and at 2.69 eV all of them do, a spread of 0.37 eV. By axis, it is first reached at 2.69 eV along a, 2.64 eV along b and 2.32 eV along c. In between, the strongest absorption falls back to 1.0 per μm, at 2.62 eV.", "Up to 9 eV, the mean ε₂, smoothed, has peaks of 8.1 at 4.9 eV and 9.4 at 5.6 eV.", "The mean index rises by 0.2218 from 656 to 486 nm, for an Abbe number of 8.3, which doesn't count, since the crystal absorbs at or near those wavelengths.", "Sunlight (AM1.5G) offers 14.4 mA/cm² above the band gap of 2.01 eV, of which a film 500 nm thick on a mirror, with no reflection at its front, absorbs 6.6 by direct transitions. With only the radiative loss of a perfect absorber with that gap, a film's efficiency would be 10.3%.", "Spin–orbit coupling, which is left out, narrows the least direct gap by 0.15 eV, and may move the onsets by as much. The absorption at 589 nm could then be much stronger."]}, "run_times": {"this_property": ["HSE06 single point with band energies (8 atoms, 108 k-points, bands at 5 k-points): 41 s on 16 vCPUs (AMD EPYC).", "r²SCAN+rVV10 single point with independent-particle optics, 2 runs (8 atoms, 5×5×5 k-mesh): 24 s (1 k-point for the optics, 14 empty bands) and 2.2 min (33 empty bands) on 4 vCPUs (AMD EPYC).", "Together these used 21 vCPU-minutes."]}}